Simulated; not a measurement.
{"formula": "Ta2CrFe", "space_group": "Cmcm", "property": "optical response and colour of a metal", "method": {"name": "r²SCAN", "program": "dft", "known_error": "In our tests on 21 metals, its reflectance near 633 nm missed the measured one by 4 percentage points in the median, but by 19 to 28 in copper, TiN and AuAl₂, and in an earlier test by 38 in VN."}, "notes": ["The spectrum is that of independent particles, without local fields or spin–orbit coupling. The free electrons' damping isn't calculated, but taken as 0.1 eV. The transitions between bands are smeared by 0.1 eV, and their lifetimes, which would smooth peaks and dips, are left out.", "A reflectance is a flat surface's at normal incidence, and the colour is that of its mirror reflection in daylight. They and ε are means over polarisations. The film is free-standing and has that mean ε, and the sunlight is AM1.5G. The sphere is far smaller than the wavelength, and a value for a range is a mean over photon energy.", "These are the figures of the magnetic order that is given, and can change much with that order. The plasma energy and colour can be far off if the moments are false. Its magnetic order, with its orbitals, has less symmetry than the structure, and so adds to any difference between polarisations. Domains, or warmth, would average that part out.", "The lowest plasmon is taken as the first energy at which ε₁ rises through zero with an ε₂ under 2, or under 5 if that zero is sharp. The strongest peak of energy loss can lie far higher. Over 8 eV ε₁ often grazes zero, so the plasmon can be many eV wide, and another zero could have counted. Its energy hasn't been tested against measurement.", "The remaining notes are on the crystal's structure and ground state.", "r²SCAN puts the magnetic metals Cr, Fe and Co too low in energy beside many of their compounds, so one that has been made can seem unstable, most of all where that element is among its competing phases.", "r²SCAN can give a metal moments that are too large, or that the real one lacks, and can choose the wrong order."], "caution": "The crystal's structure or ground state is in some doubt; see the notes after the results.", "values": {"unscreened_plasma_energy_of_free_electrons_eV": 2.65, "least_unscreened_plasma_energy_over_polarisations_eV": 2.42, "polarisation_of_plasmon_and_onset": "along b", "lowest_plasmon_eV": 20.95, "interband_onset_eV": null, "reflectance_percent": {"450 nm": 56, "550 nm": 59, "633 nm": 60, "650 nm": 59}, "permittivity_at_633_nm": {"ε1": 2.8, "ε2": 32}, "interband_ε2": {"0.5 eV": 91, "0.75 eV": 64, "1 eV": 49, "1.25 eV": 42, "1.5 eV": 35, "2 eV": 32, "3 eV": 20, "5 eV": 13}, "colour_CIELAB": {"L*": 81, "a*": 0, "b*": 3, "C*": 3}, "sunlight_absorbed_by_an_opaque_piece_percent": 39, "daylight_through_a_10_nm_film_percent": 15, "width_of_hyperbolic_range_eV": 0.0, "absorption_of_a_small_sphere_in_water_um2_per_um3": {"400 to 700 nm": 11, "700 to 1350 nm": 3.6}, "mean_interband_ε2_from_800_to_2500_nm": 53}, "structure": {"cell": {"a": 7.987, "b": 6.186, "c": 4.8}, "sites": [["Ta", "8g", 0.1953, 0.3522, 0.25], ["Cr", "4a", 0, 0, 0], ["Fe", "4c", 0, 0.6593, 0.25]], "relaxed_in": "r²SCAN", "starting_structure": "a calculated one from the Open Quantum Materials Database"}, "ground_state": {"method": "r²SCAN", "program": "dft", "energy_above_hull_meV_per_atom": 142, "magnetic_order": "ferrimagnetic"}, "notes_on_the_results": {"notes": ["The free electrons' plasma energy is 2.65 eV (2.4 along a, 2.8 along b and 2.7 along c). The plasmon is given for light polarised along b, where the crystal conducts best. That polarisation's ε₁ first rises through zero at 0.45 eV, but with an ε₂ of 99 that is too damped to count as a plasmon. The lowest zero that is sharp, or has little loss, is the plasmon at 20.95 eV.", "For light polarised along b, the ε₂ of the transitions between bands is already over 1 at 0.3 eV, the lowest energy that is looked at, so no onset is given. A clear window, in which it stays under 1 just above the plasmon, is looked for only where the plasmon lies under 5 eV.", "At 633 nm, depending on the polarisation, it reflects 58% along a, 60% along b and 61% along c, a contrast of 3 points.", "The absorption of a small sphere of it in water has no strong, clear peak between 0.5 and 5 eV, but rises to 42 μm² per μm³ by 5 eV. The sphere's plasmon needs ε₁ near −3.5 and a small ε₂.", "From 0.3 eV, the lowest energy that is looked at, to 0.78 eV, ε₁ is negative for one polarisation and positive for another, and that is the widest of several such stretches. But to count as hyperbolic it has to be larger in size than ε₂ in both, and no such range is 0.05 eV wide. Within that stretch it comes nearest at 0.50 eV, where ε is −1.3 + 108i along a, 5.5 + 92i along b and −5.3 + 90i along c.", "The remaining notes are on the crystal's structure and ground state.", "Another structure of this formula, one from the Materials Project in space group Fm-3m, lies 88 meV per atom below the crystal.", "In its magnetic order, a distortion strains the crystal by up to 0.6% and shifts atoms by up to 0.01 Å, which is averaged out in the structure that is given."]}, "run_times": {"this_property": ["r²SCAN single point with independent-particle optics (8 atoms, 768 k-points, 384-point k-mesh for the optics, 135 bands, k·p interpolation between the k-points, spin-polarised): 1.8 min on 16 vCPUs (Intel Xeon)."]}}